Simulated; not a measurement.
{"formula": "Mn3TiP6Te2O24", "space_group": "R3", "property": "band gap", "method": {"name": "HSE06, without phonons or spin–orbit coupling, but for the values that name the coupling", "program": "dft", "known_error": "In our tests on 44 magnetic insulators of 3d metals, HSE06 missed the measured gap, mostly an edge of absorption, by 0.7 eV on average, and was usually too wide."}, "notes": ["The least direct gap is taken within one spin.", "Excitations within a partly filled d shell can absorb light far below this gap.", "That is with the moments along c, and is only an estimate, since a magnet's band edges may be other states in the two methods.", "Coordinates of k are in the reciprocal axes of the conventional cell.", "The remaining notes are on the crystal's structure and ground state.", "r²SCAN+U can choose the wrong magnetic order, or give one to a crystal that really has none."], "caution": "The crystal's structure or ground state is in some doubt; see the notes after the results.", "structure": {"cell": {"a": 8.795, "c": 21.819}, "sites": [["Mn", "3a", 0, 0, 0], ["Mn", "3a", 0, 0, 0.1808], ["Mn", "3a", 0, 0, 0.4913], ["Ti", "3a", 0, 0, 0.6821], ["P", "9b", 0.0264, 0.6681, 0.7417], ["P", "9b", 0.0396, 0.3716, 0.2451], ["Te", "3a", 0, 0, 0.3471], ["Te", "3a", 0, 0, 0.8566], ["O", "9b", 0.0089, 0.8393, 0.4091], ["O", "9b", 0.0266, 0.7935, 0.0169], ["O", "9b", 0.0126, 0.1894, 0.2552], ["O", "9b", 0.0218, 0.1958, 0.6322], ["O", "9b", 0.1194, 0.676, 0.8003], ["O", "9b", 0.1085, 0.4511, 0.1837], ["O", "9b", 0.1633, 0.6697, 0.4047], ["O", "9b", 0.1743, 0.4919, 0.5795]], "relaxed_in": "r²SCAN+U (U = 1.7 eV on Mn and 1.4 eV on Ti)", "starting_structure": "a calculated one from the Materials Project"}, "values": {"band_gap_eV": 2.85, "gap_type": "indirect", "valence_top_at": "zone-boundary point k = (0, 0.5, 1)", "conduction_bottom_at": "zone-boundary point k = (0.5, 0, 0.5)", "least_direct_gap_eV": 2.89, "least_direct_gap_at": "zone-boundary point k = (0.5, 0, 0.5)", "band_gap_with_spin_orbit_eV": 2.68, "sizes_of_the_largest_moments_within_atomic_spheres_μB": {"Mn": 4.33}}, "ground_state": {"method": "r²SCAN+U", "program": "dft", "energy_above_hull_meV_per_atom": 103, "band_gap_eV": 1.9, "band_gap_with_spin_orbit_eV": 1.73, "magnetic_order": "ferrimagnetic", "kind_of_order_is_decided_in_this_method": false}, "notes_on_the_results": {"notes": ["Both edges belong to the majority spin.", "The gap with spin–orbit coupling is HSE06's, less the 0.17 eV that the coupling takes from the gap in r²SCAN+U on this structure.", "The remaining notes are on the crystal's structure and ground state.", "The magnetic order is undecided, since the lowest states are too close to rank with confidence.", "The gap depends on the order: in r²SCAN+U and on the same k-points, another state, with opposed spins and no net moment, has a gap that is 0.09 eV narrower.", "The ground state's band edges weren't searched for again with spin–orbit coupling, so its gap with that may be too wide."]}, "run_times": {"this_property": ["HSE06 single point with band energies (36 atoms, 16 k-points, bands at 4 k-points, spin-polarised): 2.4 min on 16 vCPUs (AMD EPYC)."]}}